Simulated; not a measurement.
{"formula": "CaPtGe2", "space_group": "Cmcm", "property": "optical response and colour of a metal", "method": {"name": "r²SCAN", "program": "dft", "known_error": "In our tests on 21 metals, its reflectance near 633 nm missed the measured one by 4 percentage points in the median, but by 19 to 28 in copper, TiN and AuAl₂, and in an earlier test by 38 in VN."}, "notes": ["The spectrum is that of independent particles, without local fields or spin–orbit coupling. The free electrons' damping isn't calculated, but taken as 0.1 eV. The transitions between bands are smeared by 0.1 eV, and their lifetimes, which would smooth peaks and dips, are left out.", "A reflectance is a flat surface's at normal incidence, and the colour is that of its mirror reflection in daylight. They and ε are means over polarisations. The film is free-standing and has that mean ε, and the sunlight is AM1.5G. The sphere is far smaller than the wavelength, and a value for a range is a mean over photon energy. The dip is the lowest clear local minimum from 390 to 750 nm, and its place is only rough.", "The lowest plasmon is taken as the first energy at which ε₁ rises through zero with an ε₂ under 2, or under 5 if that zero is sharp. The strongest peak of energy loss can lie far higher. Over 8 eV ε₁ often grazes zero, so the plasmon can be many eV wide, and another zero could have counted. Its energy hasn't been tested against measurement.", "The remaining notes are on the crystal's structure and ground state.", "A crystal with this formula and space group has been made, but this one began from another, predicted structure, and needn't have the same arrangement of atoms."], "caution": "The crystal's structure or ground state is in some doubt; see the notes after the results.", "structure": {"cell": {"a": 4.386, "b": 17.991, "c": 4.13}, "sites": [["Ca", "4c", 0, 0.1068, 0.25], ["Pt", "4c", 0, 0.3251, 0.25], ["Ge", "4c", 0, 0.4608, 0.25], ["Ge", "4c", 0, 0.7532, 0.25]], "relaxed_in": "r²SCAN", "starting_structure": "a calculated one from the Alexandria database"}, "values": {"unscreened_plasma_energy_of_free_electrons_eV": 4.92, "least_unscreened_plasma_energy_over_polarisations_eV": 3.25, "polarisation_of_plasmon_and_onset": "along c", "lowest_plasmon_eV": 14.16, "interband_onset_eV": null, "reflectance_percent": {"450 nm": 41, "550 nm": 38, "633 nm": 40, "650 nm": 41}, "permittivity_at_633_nm": {"ε1": 0.29, "ε2": 9.1}, "dip_in_reflectance": {"wavelength_nm": 570, "reflectance_percent": 38}, "interband_ε2": {"0.5 eV": 46, "0.75 eV": 29, "1 eV": 22, "1.25 eV": 18, "1.5 eV": 12, "2 eV": 9.0, "3 eV": 13, "5 eV": 6.8}, "colour_CIELAB": {"L*": 69, "a*": 1, "b*": -2, "C*": 2}, "sunlight_absorbed_by_an_opaque_piece_percent": 43, "daylight_through_a_10_nm_film_percent": 40, "width_of_hyperbolic_range_eV": 0.0, "absorption_of_a_small_sphere_in_water_um2_per_um3": {"400 to 700 nm": 19, "700 to 1350 nm": 9.1}, "mean_interband_ε2_from_800_to_2500_nm": 24}, "ground_state": {"method": "r²SCAN", "program": "dft", "energy_above_hull_meV_per_atom": 33, "magnetic_order": "none"}, "notes_on_the_results": {"notes": ["The free electrons' plasma energy is 4.92 eV (5.3 along a, 3.2 along b and 5.8 along c). The plasmon is given for light polarised along c, where the crystal conducts best. That polarisation's ε₁ first rises through zero at 2.00 eV, but with an ε₂ of 8.1 that is too damped to count as a plasmon. The lowest zero that is sharp, or has little loss, is the plasmon at 14.16 eV.", "Up to 8 eV, the mean ε₂ of the transitions between bands has a local peak of 13 at 2.9 eV. For light polarised along c, the ε₂ of the transitions between bands is already over 1 at 0.3 eV, the lowest energy that is looked at, so no onset is given. A clear window, in which it stays under 1 just above the plasmon, is looked for only where the plasmon lies under 5 eV.", "At 633 nm, by axis, ε is 0.96 + 7.4i along a, 0.53 + 12i along b and −0.63 + 8.1i along c. Depending on the polarisation, it reflects 35% along a, 44% along b and 40% along c, a contrast of 10 points by the unrounded values.", "Between 0.5 and 5 eV, a small sphere of it in water absorbs with its most prominent peak at 1.78 eV, where its cross-section for each volume is 22 μm² per μm³ and ε is −1.5 + 5.8i for the polarisation that absorbs most. By 5 eV that cross-section has risen further, to 64. The sphere's plasmon needs ε₁ near −3.5 and a small ε₂.", "From 2.97 eV to 6.96 eV, ε₁ is negative for one polarisation and positive for another, and that is the widest of several such stretches. But to count as hyperbolic it has to be larger in size than ε₂ in both, and no such range is 0.05 eV wide. Within that stretch it comes nearest at 5.76 eV, where ε is 2.4 + 5.8i along a, −2.5 + 6.2i along b and 0.17 + 6.1i along c.", "The remaining notes are on the crystal's structure and ground state.", "The crystal lies 33 meV per atom above another structure of this formula, one from the Materials Project in space group Immm."]}, "run_times": {"this_property": ["r²SCAN single point with independent-particle optics (8 atoms, 360 k-points, 180-point k-mesh for the optics, 125 bands, k·p interpolation between the k-points): 2.3 min on 4 vCPUs (Intel Xeon)."]}}